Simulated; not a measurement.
{"formula": "Ca2RuGe2", "space_group": "C2/m", "property": "orbital make-up of the electronic states", "method": {"name": "r²SCAN, with Löwdin's projections of the states", "program": "our DFT code", "known_error": "In our tests on 61 crystals, our DFT code and VASP agreed within 0.05 eV on a centre and 1 point on a share nine times in ten, but another choice of orbitals often changes a share by 10 to 60% of itself, and typically moves a centre by 0.1 eV, or by 0.3 for an early metal's d and 0.7 for a metal's p."}, "notes": ["Our DFT code projects the states on free atoms' orbitals, made orthogonal by Löwdin's method, and our own script averages over energy, so counts and shares are approximate.", "A shell's centre is the mean energy of the middle 80% of its filled states, over all its element's atoms, and its marks are the means around their 10% and 90% points. Its count includes its share of the bonds, so a formally empty shell has one too.", "Energies are from the Fermi level, and states are counted down to −12 eV, or −17 for Ge 4s and Ge 4p. A shell may have gaps between its marks, so its centre is a mean and needn't be a level. Weight in a distant band can pull a mark far out, and the centre too.", "Densities of states are of both spins, and are converged to about 5%, except beside narrow peaks and in dips. Those at the Fermi level are averaged over about 0.1 eV, so beside a steep edge they take in its tail.", "The rest of the states lies in shells that aren't named, such as most elements' outer s, or in no orbital, as between the atoms. Most metals' empty p shells aren't projected on, so their neighbours' counts and shares take in part of that weight.", "The empty d shell of Ca is projected on for the shares, and not for the counts.", "The d shell of Ca is wide enough to take in part of the neighbours' states, so its weight at the Fermi level can be too high."], "structure": {"cell": {"a": 10.951, "b": 4.363, "c": 10.472, "beta": 120.05}, "sites": [["Ca", "4i", 0.0076, 0, 0.1743], ["Ca", "4i", 0.1841, 0, 0.6043], ["Ru", "4i", 0.2754, 0, 0.1227], ["Ge", "4i", 0.3405, 0, 0.9309], ["Ge", "4i", 0.4979, 0, 0.3734]], "relaxed_in": "r²SCAN", "starting_structure": "a calculated one from the Open Quantum Materials Database"}, "values": {"filled_shells": {"Ru 4d": {"electrons_per_atom": 7.7, "centre_eV": -2.12, "lower_mark_eV": -4.1, "upper_mark_eV": -0.6}, "Ge 4s": {"electrons_per_atom": 1.6, "centre_eV": -8.57, "lower_mark_eV": -9.7, "upper_mark_eV": -4.8}, "Ge 4p": {"electrons_per_atom": 3.3, "centre_eV": -2.52, "lower_mark_eV": -4.5, "upper_mark_eV": -0.7}}, "states_at_the_fermi_level_per_eV_per_atom": 0.54, "mean_states_per_eV_per_atom_in_ranges_from_the_fermi_level": {"−1.5 to 0 eV": 0.68, "−0.3 to 0 eV": 0.57, "0 to 0.3 eV": 0.54, "0 to 1.5 eV": 0.46}, "shares_at_the_fermi_level_percent": {"Ru 4d": 36, "Ge 4p": 29, "Ca 3d": 25, "Ge 4s": 2, "the rest": 8}, "states_at_the_fermi_level_per_eV_per_atom_of_its_element": {"Ca 3d": 0.34, "Ru 4d": 0.96, "Ge 4s": 0.025, "Ge 4p": 0.39}}, "ground_state": {"method": "r²SCAN", "program": "our DFT code", "energy_above_hull_meV_per_atom": 36, "magnetic_order": "none"}, "notes_on_the_results": {"notes": ["Within 1.5 eV of the Fermi level the density of states, per eV and atom and averaged over about 0.1 eV, is highest (1.17) at the lower end of that range. Within 1.5 eV of the Fermi level it is lowest (0.27) at +0.60 eV."]}, "run_times": {"this_property": ["Our DFT code, r²SCAN single point with density of states, 2 runs (10 atoms, 9×9×9 k-mesh, 17×17×17 k-mesh for the density of states): 1.7 to 2.3 min each on 16 vCPUs (AMD EPYC).", "Of these, the runs added for the analysis of the shells (methods run: r²SCAN) used 28 vCPU-minutes.", "Of these, the runs added for the analysis of the Fermi level (methods run: r²SCAN) used 37 vCPU-minutes.", "A calculation may also rest on runs that weren't added for it."]}}